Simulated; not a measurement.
{"formula": "PdSiP", "space_group": "C2/m", "property": "optical response and colour of a metal", "method": {"name": "r²SCAN", "program": "dft", "known_error": "In our tests on 21 metals, its reflectance near 633 nm missed the measured one by 4 percentage points in the median, but by 19 to 28 in copper, TiN and AuAl₂, and in an earlier test by 38 in VN."}, "notes": ["The spectrum is that of independent particles, without local fields or spin–orbit coupling. The free electrons' damping isn't calculated, but taken as 0.1 eV. The transitions between bands are smeared by 0.1 eV, and their lifetimes, which would smooth peaks and dips, are left out.", "A reflectance is a flat surface's at normal incidence, and the colour is that of its mirror reflection in daylight. They and ε are means over polarisations. The film is free-standing and has that mean ε, and the sunlight is AM1.5G. The sphere is far smaller than the wavelength, and a value for a range is a mean over photon energy.", "The lowest plasmon is taken as the first energy at which ε₁ rises through zero with an ε₂ under 2, or under 5 if that zero is sharp. The strongest peak of energy loss can lie far higher. Over 8 eV ε₁ often grazes zero, so the plasmon can be many eV wide, and another zero could have counted. Its energy hasn't been tested against measurement."], "values": {"unscreened_plasma_energy_of_free_electrons_eV": 1.97, "least_unscreened_plasma_energy_over_polarisations_eV": 1.41, "polarisation_of_plasmon_and_onset": "in the direction in which the crystal conducts best", "lowest_plasmon_eV": 18.94, "interband_onset_eV": null, "reflectance_percent": {"450 nm": 38, "550 nm": 41, "633 nm": 43, "650 nm": 43}, "permittivity_at_633_nm": {"ε1": 10, "ε2": 15}, "interband_ε2": {"0.5 eV": 5.4, "0.75 eV": 7.0, "1 eV": 8.3, "1.25 eV": 10, "1.5 eV": 14, "2 eV": 15, "3 eV": 11, "5 eV": 12}, "colour_CIELAB": {"L*": 70, "a*": 0, "b*": 4, "C*": 4}, "sunlight_absorbed_by_an_opaque_piece_percent": 59, "daylight_through_a_10_nm_film_percent": 31, "width_of_hyperbolic_range_eV": 0.11, "absorption_of_a_small_sphere_in_water_um2_per_um3": {"400 to 700 nm": 11, "700 to 1350 nm": 3.3}, "mean_interband_ε2_from_800_to_2500_nm": 9.0}, "structure": {"cell": {"a": 11.901, "b": 3.505, "c": 5.765, "beta": 118.77}, "sites": [["Pd", "4i", 0.0197, 0, 0.2598], ["Si", "4i", 0.1817, 0, 0.1393], ["P", "4i", 0.1827, 0, 0.7076]], "relaxed_in": "r²SCAN", "starting_structure": "a calculated one from the Alexandria database"}, "ground_state": {"method": "r²SCAN", "program": "dft", "energy_above_hull_meV_per_atom": 89, "magnetic_order": "none"}, "notes_on_the_results": {"notes": ["The free electrons' plasma energy is 1.97 eV (2.7 at 45° from a, 1.5 along b and 1.4 at 16° from c). The plasmon is given for light polarised in the direction in which the crystal conducts best. That polarisation's ε₁ first rises through zero at 0.64 eV, but with an ε₂ of 14 that is too damped to count as a plasmon. The lowest zero that is sharp, or has little loss, is the plasmon at 18.94 eV.", "Up to 8 eV, the mean ε₂ of the transitions between bands has local peaks of 15 at 1.7 eV, 12 at 3.4 eV and 12 at 5.1 eV. For light polarised in the direction in which the crystal conducts best, the ε₂ of the transitions between bands is already over 1 at 0.3 eV, the lowest energy that is looked at, so no onset is given. A clear window, in which it stays under 1 just above the plasmon, is looked for only where the plasmon lies under 5 eV.", "At 633 nm, depending on the polarisation, the reflectance runs from 40 to 47%, a contrast of 7 points.", "The absorption of a small sphere of it in water has no strong, clear peak between 0.5 and 5 eV, but rises to 34 μm² per μm³ by 5 eV. The sphere's plasmon needs ε₁ near −3.5 and a small ε₂.", "From 0.33 eV to 0.44 eV the crystal is hyperbolic: ε₁ is negative for one polarisation and positive for another, and in both larger in size than ε₂. The loss matters least at 0.36 eV, where ε is −38 + 28i nearly perpendicular to the bc plane and 12 + 8.7i at 9° from c. Its lower end is set by the positive ε₁, and just beyond it ε is 8.9 + 10i at 10° from c. Its upper end is set by the negative ε₁, and just beyond it ε is −18 + 19i nearly perpendicular to the bc plane."]}, "run_times": {"this_property": ["r²SCAN single point with independent-particle optics (6 atoms, 540 k-points, 270-point k-mesh for the optics, 70 bands, k·p interpolation between the k-points): 79 s on 4 vCPUs (Intel Xeon)."]}}